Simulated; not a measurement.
{"formula": "Cu12Zn5Ga2", "space_group": "C2/m", "property": "Bader charges", "method": {"name": "r²SCAN, with Bader's analysis of the density", "program": "our DFT code", "known_error": "In our tests on over 100 crystals, our DFT code's and VASP's mean charges of an element differed by 0.01 e in the median, and by about 0.3 e at most, in perchlorates, where our DFT code's match a calculation with all the electrons."}, "notes": ["A Bader charge is not an oxidation state: in a salt it's usually smaller, and in an alloy it also counts how the atoms share the space.", "Our own script averages the atoms' charges, and gives any maximum of the density on a bond between two like atoms of a non-metal or metalloid to those atoms.", "Electrons between the atoms, as in an electride, count as an atom's unless the density has a maximum there."], "structure": {"cell": {"a": 12.532, "b": 8.244, "c": 4.727, "beta": 102.28}, "sites": [["Cu", "4i", 0.1432, 0, 0.4369], ["Cu", "4i", 0.4477, 0, 0.2081], ["Cu", "8j", 0.1016, 0.2524, 0.1048], ["Cu", "8j", 0.1999, 0.258, 0.7028], ["Zn", "2a", 0, 0, 0], ["Zn", "4i", 0.2284, 0, 0.9969], ["Zn", "4i", 0.3448, 0, 0.6137], ["Ga", "4h", 0, 0.2244, 0.5]], "relaxed_in": "r²SCAN", "starting_structure": "a calculated one from the Alexandria database"}, "values": {"mean_charges_e": {"Cu": -0.13, "Zn": 0.21, "Ga": 0.24}, "mean_basin_volumes_Å3": {"Cu": 12.4, "Zn": 12.3, "Ga": 14.0}}, "ground_state": {"method": "r²SCAN", "program": "our DFT code", "energy_above_hull_meV_per_atom": 51, "magnetic_order": "none"}, "run_times": {"this_property": ["Our DFT code, r²SCAN single point with Bader charges (19 atoms, 360 k-points): 1.8 min on 16 vCPUs (Intel Xeon)."]}}